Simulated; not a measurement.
{"formula": "Ca2Pd3O8", "space_group": "C2/m", "property": "refractive index and optical absorption", "method": {"name": "r²SCAN by independent particles, moved to HSE06's gap, without excitons, local fields, phonons or spin–orbit coupling", "program": "dft", "known_error": "In our tests on 54 crystals with direct gaps over 1.2 eV, it missed the refractive index measured below the gap by 3% on average, while Abbe numbers were about a quarter too high, and absorption near the edge was often only half the measured."}, "notes": ["If this gap lies between the filled and the empty d levels of Pd, excitations within that shell can absorb light far below it.", "The onsets share the error of HSE06's gap. We have no test on such crystals, and in our tests on nine compounds of Pd, Pt or Ir without moments, none an oxide, fluoride or chloride, HSE06 missed the measured gap by 0.3 eV on average, either way.", "Coordinates of k are in the reciprocal axes of the conventional cell.", "The remaining notes are on the crystal's structure and ground state.", "In our tests on compounds of Rh, Ir, Pd, Pt or Au with oxygen or a halogen, the gap in r²SCAN was typically 30 to 50% narrower than HSE06's, which may itself be too wide."], "values": {"refractive_index_at_long_wavelengths": 2.41, "electronic_permittivity": 5.81, "refractive_index_at_589_nm": 2.56, "refractive_index_at_589_nm_by_polarisation": {"perpendicular to the bc plane": 2.4, "along c": 2.63, "along b": 2.65}, "birefringence_at_long_wavelengths": 0.224, "birefringence_at_589_nm": 0.254, "abbe_number": 11, "onset_of_direct_absorption_at_1_per_μm_eV": 3.04, "onset_above_band_gap_eV": 0.22, "onset_of_direct_absorption_at_10_per_μm_eV": 3.33, "direct_absorption_at_589_nm_per_μm": 0, "efficiency_of_an_ideal_solar_cell_0.5_μm_thick_by_direct_absorption_percent": 4.0}, "structure": {"cell": {"a": 11.07, "b": 6.129, "c": 5.191, "beta": 109.93}, "sites": [["Ca", "4i", 0.2791, 0, 0.8422], ["Pd", "2a", 0, 0, 0], ["Pd", "4h", 0, 0.2538, 0.5], ["O", "4i", 0.099, 0, 0.4069], ["O", "4i", 0.3964, 0, 0.5549], ["O", "8j", 0.1078, 0.2234, 0.8958]], "relaxed_in": "r²SCAN", "starting_structure": "a calculated one from the Open Quantum Materials Database"}, "ground_state": {"method": "r²SCAN", "program": "dft", "energy_above_hull_meV_per_atom": 5, "magnetic_order": "none"}, "notes_on_the_results": {"notes": ["Every transition is moved up by 1.47 eV, which makes the least direct gap 2.97 eV, as in HSE06. The band gap in HSE06 is 2.82 eV, and without phonons nothing is absorbed between the two.", "The transition across r²SCAN's least direct gap, at a point near k = (0, 0.36, 0.49), is weak: its Kane energy 2|p|²/m is 0.02 eV, as a mean over polarisations. The first transition at that point whose mean Kane energy is 1 eV or more lies 2.36 eV higher.", "Some polarisation reaches 1 per μm at 2.99 eV, and at 3.10 eV all of them do, a spread of 0.11 eV. The first polarisation lies along b and the last at 25° from c, 90° apart.", "Up to 10 eV, the mean ε₂, smoothed by 0.1 eV, has a peak of 12 at 5.6 eV.", "Sunlight (AM1.5G) offers 2.9 mA/cm² above the band gap of 2.82 eV, of which a film 500 nm thick on a mirror, with no reflection at its front, absorbs 1.7 by direct transitions. With only the radiative loss of a perfect absorber with that gap, a film's efficiency would be 4.0%.", "The remaining notes are on the crystal's structure and ground state.", "The crystal lies 5 meV per atom above another structure of this formula, one built by analogy with a form of Ca₂Pt₃O₈, in space group R-3m."]}, "run_times": {"this_property": ["HSE06 single point with band energies (13 atoms, 100 k-points, bands at 7 k-points): 27 s on 16 vCPUs (AMD EPYC).", "r²SCAN single point with independent-particle optics (13 atoms, 120 k-points, 60-point k-mesh for the optics, 124 bands, k·p interpolation between the k-points): 62 s on 4 vCPUs (AMD EPYC).", "r²SCAN single point with independent-particle optics (13 atoms, 120 k-points, 1 k-point for the optics, 42 empty bands): 18 s on 4 vCPUs (AMD EPYC).", "Together these used 13 vCPU-minutes."]}}